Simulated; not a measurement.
{"formula": "SrZrO3", "space_group": "Imma", "property": "Seebeck coefficient against doping and temperature", "of": {"carriers": "electrons"}, "method": {"name": "Boltzmann equation at a constant relaxation time, on HSE06's bands with spin–orbit coupling, as our own script fitted them to its levels and r²SCAN's", "program": "The DFT code and BoltzTraP2 26.3.1", "known_error": "In our only tests with gaps over 1 eV in r²SCAN, on three oxides and TiCoSb, whose gaps reach 2.2 eV, it fell short of all 14 measured coefficients, typically by a third."}, "notes": ["BoltzTraP2 interpolated the bands from 277 k-points that symmetry leaves distinct, and misses further points near the edges by about 1 meV.", "Each mass is that of one parabolic band with as many electrons and the same conductivity or Seebeck coefficient.", "The values without an axis are for grains of all orientations side by side.", "While one sign of carrier conducts, the coefficient depends on how the relaxation time changes with energy, and not on its length. The second set of values has scattering in proportion to the density of states, which in doped crystals missed measurements by more, nearly always falling short, and sometimes had the wrong sign.", "Doping only moves the Fermi level in the static crystal's bands, which is crude at 10²¹ per cm³. Phonon drag and polarons are left out, and whether the crystal can be so doped or so heated isn't calculated.", "The remaining notes are on the crystal's structure and ground state.", "The gap in r²SCAN is typically 20 to 30% too narrow, by our tests."], "values": {"net_doping_per_cm3": [1e+18, 1e+19, 1e+20, 1e+21], "seebeck_coefficient_microvolt_per_K": {"300 K": [-466, -272, -106, -48], "600 K": [-566, -369, -187, -92], "900 K": [-641, -444, -257, -131]}, "seebeck_coefficient_with_scattering_by_density_of_states_microvolt_per_K": {"300 K": [-413, -222, -71, -1], "600 K": [-503, -306, -125, -15], "900 K": [-556, -358, -169, -40]}, "seebeck_coefficient_by_axis_microvolt_per_K": {"a": {"300 K": [-466, -272, -107, -42], "600 K": [-564, -367, -184, -81], "900 K": [-633, -436, -248, -117]}, "b": {"300 K": [-459, -264, -99, -88], "600 K": [-577, -381, -212, -154], "900 K": [-703, -507, -328, -196]}, "c": {"300 K": [-467, -273, -107, -44], "600 K": [-566, -369, -186, -85], "900 K": [-637, -439, -252, -121]}}, "conductivity_over_relaxation_time_1e18_per_ohm_m_s": {"300 K": [0.045, 0.45, 4.4, 37], "600 K": [0.043, 0.43, 4.2, 36], "900 K": [0.041, 0.41, 4.0, 36]}, "conductivity_over_relaxation_time_by_axis_1e18_per_ohm_m_s": {"a": {"300 K": [0.066, 0.66, 6.5, 51], "600 K": [0.064, 0.64, 6.2, 49], "900 K": [0.059, 0.59, 5.8, 47]}, "b": {"300 K": [0.011, 0.1, 0.95, 13], "600 K": [0.0099, 0.098, 0.96, 15], "900 K": [0.011, 0.11, 1.1, 17]}, "c": {"300 K": [0.058, 0.58, 5.7, 46], "600 K": [0.056, 0.56, 5.5, 45], "900 K": [0.053, 0.53, 5.2, 44]}}, "fermi_level_above_the_conduction_band_bottom_eV": {"300 K": [-0.07, -0.01, 0.09, 0.34], "600 K": [-0.21, -0.08, 0.06, 0.33], "900 K": [-0.37, -0.18, 0.01, 0.3]}, "conductivity_mass_in_electron_masses": {"300 K": [0.63, 0.63, 0.64, 0.77], "600 K": [0.65, 0.65, 0.67, 0.77], "900 K": [0.69, 0.69, 0.7, 0.79]}, "seebeck_mass_in_electron_masses": {"300 K": [0.81, 0.81, 0.84, 1.6], "600 K": [0.88, 0.88, 0.93, 1.6], "900 K": [1.0, 1.1, 1.1, 1.7]}, "highest_power_factor_over_relaxation_time_1e10_W_per_m_K2_s": {"300 K": 8.4, "600 K": 31, "900 K": 62}, "doping_at_that_power_factor_per_cm3": {"300 K": 1e+21, "600 K": 1e+21, "900 K": 1e+21}, "seebeck_coefficient_at_that_power_factor_microvolt_per_K": {"300 K": -48, "600 K": -92, "900 K": -131}, "with_a_coefficient_of_at_least_100_microvolt_per_K": {"highest_power_factor_over_relaxation_time_1e10_W_per_m_K2_s": {"300 K": 5.0, "600 K": 26}, "doping_at_that_power_factor_per_cm3": {"300 K": 7e+19, "600 K": 7e+20}, "seebeck_coefficient_at_that_power_factor_microvolt_per_K": {"300 K": -129, "600 K": -100}}, "gap_of_these_bands_eV": 5.13}, "structure": {"cell": {"a": 5.825, "b": 8.181, "c": 5.843}, "sites": [["Sr", "4e", 0, 0.25, 0.4895], ["Zr", "4a", 0, 0, 0], ["O", "4e", 0, 0.25, 0.9179], ["O", "8g", 0.25, 0.0451, 0.25]], "relaxed_in": "r²SCAN", "starting_structure": "a calculated one from the Materials Project"}, "ground_state": {"method": "r²SCAN", "program": "dft", "energy_above_hull_meV_per_atom": 0, "magnetic_order": "none"}, "notes_on_the_results": {"notes": ["The bands are r²SCAN's, corrected by a fit to HSE06's own levels at 56 k-points. Near the edges the fit misses a point that is left out of it by about 4 meV, on average.", "The bands have a gap of 5.13 eV, against a gap of 4.14 eV in r²SCAN with spin–orbit coupling.", "Within 0.3 eV of their bottom, the conduction bands have minima at Γ (one valley) and at Γ (one valley, 0.24 eV higher).", "The highest power factor is sought among the dopings of 10¹⁷ to 10²¹ per cm³ that give the coefficient the carriers' own sign, and leave the Fermi level within 0.5 eV of the gap. At 300, 600 and 900 K it is still rising at one of those limits. At 300 and 600 K its coefficient is under 100 μV/K in size, so the carriers' own conduction of heat would leave a poor thermoelectric."]}, "run_times": {"this_property": ["r²SCAN+SOC single point with band energies, 4 runs (10 atoms, 4×4×4 k-mesh): from 12 s (bands at 58 k-points) to 25 s (bands at 107 k-points) on 16 vCPUs (AMD EPYC), summing to 75 s.", "r²SCAN+SOC single point with band energies, 2 runs (10 atoms, 4×4×4 k-mesh): 13 s (bands at 8 k-points) and 13 s (bands at 4 k-points) on 4 vCPUs (AMD EPYC).", "Gaussian-process model of a hybrid's correction to the bands, 3 runs: 2 s each on 4 vCPUs (Intel Xeon), summing to 6 s.", "HSE06+SOC single point with band energies, 2 runs (10 atoms, 3×3×3 k-mesh, light settings): 39 s (bands at 20 k-points) and 59 s (bands at 28 k-points) on 16 vCPUs (AMD EPYC).", "BoltzTraP2, band interpolation and Boltzmann transport (10 atoms, 12 bands, 277 irreducible k-points): 7 s on 4 vCPUs (Intel Xeon).", "BoltzTraP2, band interpolation and search for valleys (10 atoms, 12 bands, 277 irreducible k-points): 4 s on 4 vCPUs (Intel Xeon).", "Together these used 49 vCPU-minutes."]}}